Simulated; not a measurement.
{"formula": "Tl2Ba2CaCu2O8", "space_group": "I4/mmm", "property": "electric field gradients and quadrupole couplings", "method": {"name": "r²SCAN+U (U = 3 eV on Cu)", "program": "dft", "known_error": "In our tests on 74 crystals, none a known magnet or with a U, 83 quadrupole couplings lay typically 10% from the measured ones, but small ones can be far off, and in four salts with nearly degenerate d orbitals Fe's Mössbauer splittings were mostly 1.6 to 3 times too large."}, "notes": ["The gradients are for atoms at rest. Vzz is the tensor's principal value of largest size. A coupling is the size of eQVzz/h, for the isotope's tabulated quadrupole moment Q (Stone, IAEA, INDC(NDS)-0833, 2021). A site's number counts its element's sites in the structure's order.", "Spin–orbit coupling is left out, which can move the gradients at and beside Tl. In our tests it moved some heavy elements' by next to nothing, and Bi's in Bi₂Se₃ by over half.", "We haven't compared a gradient at Tl with measurement, so the known error doesn't cover it.", "The gradients are those of the magnetic state, whose order, uneven filling of the orbitals or slight distortion can give a site a gradient or an asymmetry that the structure's symmetry forbids. Where it makes a site's atoms differ, the largest is given. An NQR line leaves out the hyperfine field of that order, which would split it.", "The remaining notes are on the crystal's structure and ground state.", "r²SCAN+U can choose the wrong magnetic order, or give one to a crystal that really has none."], "caution": "The crystal's structure or ground state is in some doubt; see the notes after the results.", "values": {"sites": {"Tl": {"Vzz_1e21_V_per_m2": -26.5, "asymmetry": 0.0}, "Ba": {"Vzz_1e21_V_per_m2": 7.35, "asymmetry": 0.0, "isotope": "137Ba", "quadrupole_coupling_size_MHz": 42.0, "highest_NQR_line_MHz": 21.0}, "Ca": {"Vzz_1e21_V_per_m2": -0.82, "asymmetry": 0.0, "isotope": "43Ca", "quadrupole_coupling_size_MHz": 0.812, "highest_NQR_line_MHz": 0.174}, "Cu": {"Vzz_1e21_V_per_m2": -5.49, "asymmetry": 0.0, "Vzz_axis": "along c", "isotope": "63Cu", "quadrupole_coupling_size_MHz": 29.2, "highest_NQR_line_MHz": 14.6}, "O1": {"Vzz_1e21_V_per_m2": 0.89, "asymmetry": 0.01, "isotope": "17O", "quadrupole_coupling_size_MHz": 0.548, "highest_NQR_line_MHz": 0.164}, "O2": {"Vzz_1e21_V_per_m2": 15.6, "asymmetry": 0.0, "isotope": "17O", "quadrupole_coupling_size_MHz": 9.65, "highest_NQR_line_MHz": 2.9}, "O3": {"Vzz_1e21_V_per_m2": 11.8, "asymmetry": 0.31, "isotope": "17O", "quadrupole_coupling_size_MHz": 7.29, "highest_NQR_line_MHz": 2.15}}}, "structure": {"cell": {"a": 3.917, "c": 30.105}, "sites": [["Tl", "4e", 0, 0, 0.2871], ["Ba", "4e", 0, 0, 0.1145], ["Ca", "2a", 0, 0, 0], ["Cu", "4e", 0, 0, 0.4495], ["O", "4d", 0, 0.5, 0.25], ["O", "4e", 0, 0, 0.356], ["O", "8g", 0, 0.5, 0.0514]], "relaxed_in": "r²SCAN+U (U = 3 eV on Cu)", "starting_structure": "a calculated one from the Materials Project"}, "ground_state": {"method": "r²SCAN+U", "program": "dft", "energy_above_hull_meV_per_atom": 28, "magnetic_order": "antiferromagnetic"}, "notes_on_the_results": {"notes": ["By Löwdin's projections, Cu's d orbitals hold 9.34 electrons, and dxy + dx²−y² − (dxz + dyz)/2 − dz² is −0.52, with z along the axis of Vzz. These counts move charge from anions to cations, so they compare only between sites with like neighbours, and to about 0.03 electron. A positive imbalance makes Vzz more positive, but uneven p orbitals, which aren't counted, often outweigh it.", "At Tl, Ba, Ca, O1, O2 and O3, a coarser mesh of k-points may change the gradient by up to a quarter, or by 0.04 × 10²¹ V/m² where it is small.", "The remaining notes are on the crystal's structure and ground state.", "Another structure of this formula, one from the Materials Project in space group I4/mmm too but with its atoms arranged differently, lies 26 meV per atom below the crystal.", "The electrons with a U may settle in several states, and this is the lowest that a search found in this cell.", "The crystal comes out as a metal with its U, which suits insulators: a U favours moments, and an order of charges or orbitals that would open a gap can be missed."]}, "run_times": {"this_property": ["r²SCAN+U single point with electric field gradients, 2 runs (30 atoms, spin-polarised): 62 s (120 k-points) and 1.8 min (240 k-points) on 16 vCPUs (AMD EPYC).", "r²SCAN+U single point (30 atoms, 196 k-points, spin-polarised): 1.9 min on 16 vCPUs (AMD EPYC).", "Together these used 76 vCPU-minutes."]}}